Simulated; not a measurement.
{"material": "amorphous Ti₀.₇Mg₀.₃O₁.₇ on Ge", "family": "amorphous insulators on silicon, germanium and other cubic channels", "design": {"channel": "Ge", "host": "Ti", "guest": "Mg", "share": 0.3, "nitrogen": 0}, "what": "one periodic stack of amorphous Ti₀.₇Mg₀.₃O₁.₇ and Ge(001), with two interfaces", "formula": "Mg15Ti35Ge88O101", "method": "A stack is periodic, with two abrupt interfaces on Ge(001), and has no native oxide, interlayer, hydrogen or fixed charge. The insulator has just enough extra anions to take the electrons of the faces' cut bonds. The insulator was melted and quenched between the faces by the learned potential PET-MAD, with every mass set to 25 u, under restraints that keep the channel whole, its back bonds free of anions, the anions apart and the film unpolarised. Then r²SCAN relaxed it for up to about eight steps at one k-point, with the channel's inner planes held, and lined up the two sides by the potentials at their atoms. The insulator's edges are medians over 6 cells of the glass alone, which PET-MAD quenched and r²SCAN relaxed. They are from PBE0 with 1/ε∞ of exact exchange, in one snapshot of PET-MAD's zero-point and 300 K vibrations. The channel's edges are HSE06's at r²SCAN's lattice, with the valence edge raised as spin–orbit coupling raises r²SCAN's. The code is our DFT code, but for the channel's lattice and spin–orbit shift and the glass's ε∞, which are VASP's.", "check_against_measurements": {"summary": "This method failed its check, against internal photoemission from one group on 12 channels and photoemission from seven groups on silicon. Between channels, a change in the insulator's conduction edge over the channel's valence edge was 0.68 eV off (root mean square), where 0.5 was allowed and predicting no change gives 0.70. A change of insulator was 0.69 eV off for electrons, against 0.64, and 0.87 for holes, against 0.92. Without silica, both were about twice as far off as predicting no change. Against internal photoemission, the conduction edges of insulators other than silica lay 0.5 eV too low on silicon, on average, and 0.5 eV too high on germanium. Barriers for holes were 0.7 eV too high on average, and Al₂O₃'s and HfO₂'s on silicon 0.9 to 2.3 eV too high. Nine of the alloy channels weren't compared, SiGe among them. The channel's gap, which the barrier for electrons subtracts, is unchecked, as are the density, the permittivity and the bonds.", "properties": {}}, "caveats": ["The potential feels no long-range field, and it sets where the ions near the interface end up, and so the interface's dipole. Melting eight pairs again in r²SCAN moved their mean barriers by up to 0.7 eV, and the standard errors leave that out.", "A stack has a gap if r²SCAN gives it over 0.3 eV at its one k-point. The others are averaged in, and the mean is unsound if they are the majority.", "By our own rule, a cell is partly crystallised if its cations' strongest Bragg peak is over half a perfect crystal's. Glassy ones have 0.15 to 0.4 of it, and some lie between.", "The hybrid's gaps of these glasses can miss those of real films by about 2 eV either way. Silica's is 9.9 eV against a measured 8.9 (Afanas'ev and Stesmans, 2000)."], "this_stack": {"electron_barrier_ev": 1.398, "hole_barrier_ev": 2.97, "r2scan_gap_at_one_k_point_ev": 0.889}, "mean_of_all_stacks": {"electron_barrier_ev": 1.511, "hole_barrier_ev": 2.858, "percent_with_a_gap": 100.0}, "partly_crystallised": false, "strongest_bragg_peak_of_the_cations": 0.203, "mean_atom_of_the_channel_faces": {"bonds_to_insulator_anions": 2.062, "bonds_to_insulator_cations": 0.062, "bonds_along_the_face": 0.0, "share_with_under_four_bonds": 0.0}, "largest_force_left_ev_angstrom": 0.087, "quench_ps": 14.4, "structure_from_learned_potential": {"lattice_angstrom": [[11.361, 0.0, 0.0], [0.0, 11.361, 0.0], [0.0, 0.0, 31.626]], "sites_fractional": [["Ge", 0.0139, 0.0082, 0.4493], ["Ge", 0.2201, 0.2232, 0.4501], ["Ge", 0.0025, 0.5307, 0.4529], ["Ge", 0.2215, 0.7366, 0.4474], ["Ge", 0.5149, 0.0258, 0.4534], ["Ge", 0.7267, 0.2342, 0.4439], ["Ge", 0.523, 0.5086, 0.4448], ["Ge", 0.7281, 0.7224, 0.4542], ["Ge", 0.1154, 0.3781, 0.4095], ["Ge", 0.3716, 0.1264, 0.4057], ["Ge", 0.1222, 0.8774, 0.4016], ["Ge", 0.3711, 0.6231, 0.4072], ["Ge", 0.6229, 0.3728, 0.3986], ["Ge", 0.8742, 0.1196, 0.405], ["Ge", 0.6213, 0.874, 0.4103], ["Ge", 0.8678, 0.6295, 0.4043], ["Ge", 0.9969, 0.2514, 0.3613], ["Ge", 0.2523, 0.9994, 0.3594], ["Ge", 0.9971, 0.75, 0.3593], ["Ge", 0.247, 0.4961, 0.362], ["Ge", 0.4944, 0.2466, 0.3584], ["Ge", 0.7477, 0.9945, 0.3615], ["Ge", 0.4967, 0.7505, 0.3622], ["Ge", 0.7523, 0.5002, 0.3584], ["Ge", 0.125, 0.125, 0.3143], ["Ge", 0.375, 0.375, 0.3143], ["Ge", 0.125, 0.625, 0.3143], ["Ge", 0.375, 0.875, 0.3143], ["Ge", 0.625, 0.125, 0.3143], ["Ge", 0.875, 0.375, 0.3143], ["Ge", 0.625, 0.625, 0.3143], ["Ge", 0.875, 0.875, 0.3143], ["Ge", 0.0, 0.0, 0.2694], ["Ge", 0.25, 0.25, 0.2694], ["Ge", 0.0, 0.5, 0.2694], ["Ge", 0.25, 0.75, 0.2694], ["Ge", 0.5, 0.0, 0.2694], ["Ge", 0.75, 0.25, 0.2694], ["Ge", 0.5, 0.5, 0.2694], ["Ge", 0.75, 0.75, 0.2694], ["Ge", 0.125, 0.375, 0.2245], ["Ge", 0.375, 0.125, 0.2245], ["Ge", 0.125, 0.875, 0.2245], ["Ge", 0.375, 0.625, 0.2245], ["Ge", 0.625, 0.375, 0.2245], ["Ge", 0.875, 0.125, 0.2245], ["Ge", 0.625, 0.875, 0.2245], ["Ge", 0.875, 0.625, 0.2245], ["Ge", 0.0, 0.25, 0.1796], ["Ge", 0.25, 0.0, 0.1796], ["Ge", 0.0, 0.75, 0.1796], ["Ge", 0.25, 0.5, 0.1796], ["Ge", 0.5, 0.25, 0.1796], ["Ge", 0.75, 0.0, 0.1796], ["Ge", 0.5, 0.75, 0.1796], ["Ge", 0.75, 0.5, 0.1796], ["Ge", 0.125, 0.125, 0.1347], ["Ge", 0.375, 0.375, 0.1347], ["Ge", 0.125, 0.625, 0.1347], ["Ge", 0.375, 0.875, 0.1347], ["Ge", 0.625, 0.125, 0.1347], ["Ge", 0.875, 0.375, 0.1347], ["Ge", 0.625, 0.625, 0.1347], ["Ge", 0.875, 0.875, 0.1347], ["Ge", 0.0021, 0.997, 0.0878], ["Ge", 0.2554, 0.2501, 0.0907], ["Ge", 0.9949, 0.5025, 0.0895], ["Ge", 0.2528, 0.7524, 0.089], ["Ge", 0.499, 0.006, 0.0875], ["Ge", 0.7535, 0.2485, 0.0882], ["Ge", 0.5026, 0.4953, 0.0877], ["Ge", 0.7582, 0.7464, 0.089], ["Ge", 0.1263, 0.3764, 0.0509], ["Ge", 0.378, 0.1385, 0.0414], ["Ge", 0.1384, 0.8814, 0.042], ["Ge", 0.3776, 0.6275, 0.0448], ["Ge", 0.6324, 0.3711, 0.0414], ["Ge", 0.8785, 0.124, 0.0426], ["Ge", 0.6401, 0.8835, 0.0476], ["Ge", 0.884, 0.6274, 0.0393], ["Ge", 0.0256, 0.2398, 0.0044], ["Ge", 0.2362, 0.0354, 0.9957], ["Ge", 0.0311, 0.7435, 0.9957], ["Ge", 0.2291, 0.5138, 0.0055], ["Ge", 0.5232, 0.2381, 0.9914], ["Ge", 0.784, 0.9732, 0.9968], ["Ge", 0.5279, 0.7448, 0.0069], ["Ge", 0.7273, 0.5251, 0.9963], ["O", 0.7614, 0.9796, 0.9404], ["O", 0.7973, 0.0909, 0.8591], ["O", 0.3565, 0.65, 0.7146], ["Ti", 0.3707, 0.1358, 0.7534], ["Ti", 0.0856, 0.9322, 0.6848], ["O", 0.6267, 0.1292, 0.4714], ["Mg", 0.026, 0.4275, 0.7317], ["Mg", 0.0631, 0.9202, 0.5441], ["O", 0.5349, 0.6381, 0.6398], ["Mg", 0.4369, 0.2173, 0.8488], ["O", 0.5108, 0.8248, 0.7818], ["Ti", 0.5148, 0.8112, 0.6171], ["O", 0.1515, 0.3879, 0.6647], ["O", 0.638, 0.4944, 0.7926], ["Mg", 0.3473, 0.821, 0.738], ["Ti", 0.7118, 0.1856, 0.5342], ["O", 0.0301, 0.077, 0.5778], ["O", 0.5085, 0.2184, 0.7447], ["Ti", 0.4303, 0.999, 0.6663], ["O", 0.6358, 0.5982, 0.4664], ["O", 0.122, 0.1121, 0.4668], ["O", 0.6637, 0.358, 0.719], ["O", 0.9356, 0.1677, 0.8019], ["Mg", 0.4753, 0.9853, 0.9397], ["O", 0.0897, 0.8824, 0.6294], ["Ti", 0.7992, 0.9956, 0.6929], ["O", 0.5088, 0.8231, 0.9577], ["O", 0.9631, 0.3327, 0.9662], ["Ti", 0.1884, 0.6552, 0.6847], ["Ti", 0.777, 0.1324, 0.7951], ["Ti", 0.2986, 0.4336, 0.8352], ["O", 0.9789, 0.0254, 0.9128], ["O", 0.3767, 0.4051, 0.5738], ["O", 0.2988, 0.0163, 0.6387], ["Mg", 0.6282, 0.1319, 0.6189], ["Ti", 0.6365, 0.3605, 0.9026], ["O", 0.6715, 0.512, 0.5735], ["O", 0.0992, 0.653, 0.4663], ["Ti", 0.3445, 0.8964, 0.5329], ["O", 0.6671, 0.9794, 0.8004], ["O", 0.6597, 0.311, 0.6421], ["O", 0.4246, 0.6041, 0.929], ["Ti", 0.9958, 0.7582, 0.6054], ["O", 0.0567, 0.6508, 0.6491], ["Ti", 0.4338, 0.5558, 0.6735], ["Mg", 0.1106, 0.582, 0.5331], ["O", 0.0942, 0.0957, 0.6614], ["O", 0.9828, 0.2601, 0.8816], ["O", 0.244, 0.1657, 0.7883], ["O", 0.3767, 0.582, 0.8123], ["O", 0.2496, 0.5163, 0.505], ["O", 0.3278, 0.3198, 0.8811], ["O", 0.2229, 0.2349, 0.6129], ["Ti", 0.0913, 0.1271, 0.7758], ["O", 0.2296, 0.9858, 0.5566], ["O", 0.1435, 0.5589, 0.7249], ["O", 0.5769, 0.1131, 0.9629], ["O", 0.2568, 0.5323, 0.8816], ["Ti", 0.6947, 0.1104, 0.907], ["Ti", 0.8844, 0.6552, 0.7857], ["O", 0.0419, 0.7751, 0.94], ["Mg", 0.8086, 0.5695, 0.5333], ["Ti", 0.9176, 0.8727, 0.9221], ["Mg", 0.3019, 0.5232, 0.7545], ["O", 0.6684, 0.909, 0.7053], ["O", 0.9482, 0.8475, 0.8638], ["O", 0.4573, 0.4452, 0.7263], ["Ti", 0.7063, 0.6192, 0.6129], ["O", 0.9562, 0.519, 0.9062], ["Mg", 0.1108, 0.6187, 0.9113], ["O", 0.8285, 0.2116, 0.5727], ["O", 0.4391, 0.0683, 0.815], ["O", 0.762, 0.2429, 0.928], ["O", 0.9007, 0.885, 0.5836], ["O", 0.4383, 0.8362, 0.669], ["Ti", 0.3033, 0.7152, 0.8392], ["Ti", 0.7618, 0.3995, 0.676], ["O", 0.4561, 0.9762, 0.5016], ["O", 0.1309, 0.471, 0.5859], ["O", 0.2914, 0.5638, 0.6445], ["O", 0.9563, 0.5159, 0.506], ["O", 0.7996, 0.0913, 0.7381], ["O", 0.5649, 0.985, 0.8846], ["Ti", 0.2507, 0.4098, 0.6137], ["O", 0.4496, 0.3982, 0.6489], ["Ti", 0.5211, 0.9448, 0.831], ["Mg", 0.5517, 0.3839, 0.5921], ["O", 0.9205, 0.3981, 0.6775], ["O", 0.1028, 0.0135, 0.7397], ["Ti", 0.9015, 0.3629, 0.9142], ["O", 0.2695, 0.8053, 0.4944], ["Mg", 0.5467, 0.5714, 0.8344], ["O", 0.1871, 0.8118, 0.7038], ["O", 0.2823, 0.2626, 0.4984], ["O", 0.5896, 0.2272, 0.5655], ["Ti", 0.1774, 0.0836, 0.6063], ["Ti", 0.1612, 0.2363, 0.6842], ["Mg", 0.792, 0.4253, 0.8089], ["O", 0.7573, 0.7408, 0.7662], ["O", 0.3066, 0.2157, 0.7057], ["O", 0.8408, 0.6162, 0.8379], ["O", 0.928, 0.9026, 0.6924], ["O", 0.7468, 0.4792, 0.9425], ["O", 0.6661, 0.7734, 0.5951], ["O", 0.7055, 0.2696, 0.7959], ["O", 0.9049, 0.8753, 0.9877], ["O", 0.079, 0.7387, 0.5594], ["O", 0.7362, 0.5507, 0.6646], ["Ti", 0.3443, 0.4033, 0.5165], ["Ti", 0.9657, 0.1058, 0.8645], ["O", 0.5218, 0.4487, 0.8792], ["O", 0.6239, 0.6391, 0.9832], ["Ti", 0.3774, 0.4383, 0.9188], ["O", 0.0789, 0.0173, 0.8289], ["O", 0.7783, 0.7315, 0.5067], ["O", 0.1593, 0.7413, 0.8655], ["O", 0.4332, 0.7917, 0.8657], ["O", 0.7702, 0.2923, 0.4928], ["O", 0.4347, 0.3512, 0.8079], ["Mg", 0.761, 0.8516, 0.5497], ["O", 0.4839, 0.4238, 0.4886], ["O", 0.7891, 0.0669, 0.6401], ["O", 0.587, 0.2174, 0.8797], ["O", 0.6342, 0.6523, 0.8807], ["O", 0.129, 0.1431, 0.9808], ["Ti", 0.8022, 0.5985, 0.8948], ["O", 0.8202, 0.7312, 0.9213], ["O", 0.0098, 0.756, 0.7876], ["O", 0.2854, 0.4235, 0.9651], ["O", 0.1355, 0.6128, 0.9778], ["O", 0.867, 0.6344, 0.5941], ["O", 0.745, 0.0253, 0.5479], ["O", 0.0759, 0.2556, 0.7334], ["O", 0.5412, 0.9714, 0.6189], ["O", 0.5155, 0.1481, 0.666], ["O", 0.7696, 0.4105, 0.8711], ["Ti", 0.5157, 0.7161, 0.9116], ["Mg", 0.0149, 0.4854, 0.6354], ["Ti", 0.5568, 0.3741, 0.77], ["O", 0.5087, 0.3461, 0.9496], ["Ti", 0.6539, 0.8576, 0.76], ["O", 0.2629, 0.8056, 0.7973], ["O", 0.9028, 0.503, 0.7673], ["O", 0.4136, 0.8044, 0.5725], ["O", 0.3131, 0.9984, 0.9514], ["Ti", 0.5265, 0.2963, 0.6869], ["O", 0.968, 0.9384, 0.4941], ["Ti", 0.0722, 0.8454, 0.8297], ["O", 0.1973, 0.4305, 0.7952], ["O", 0.3864, 0.9942, 0.7273], ["Ti", 0.8718, 0.0611, 0.5878]]}, "structure_after_r2scan": {"lattice_angstrom": [[11.361, 0.0, 0.0], [0.0, 11.361, 0.0], [0.0, 0.0, 31.626]], "sites_fractional": [["Ge", 0.0132, 0.009, 0.4483], ["Ge", 0.2209, 0.2209, 0.4485], ["Ge", 0.0012, 0.5299, 0.4514], ["Ge", 0.22, 0.7334, 0.4459], ["Ge", 0.5129, 0.0227, 0.4527], ["Ge", 0.7235, 0.2331, 0.4443], ["Ge", 0.5211, 0.5091, 0.4438], ["Ge", 0.7277, 0.7226, 0.4525], ["Ge", 0.1159, 0.3778, 0.41], ["Ge", 0.3712, 0.1247, 0.4051], ["Ge", 0.1218, 0.8776, 0.4014], ["Ge", 0.3703, 0.6229, 0.4064], ["Ge", 0.6209, 0.3715, 0.3988], ["Ge", 0.8727, 0.1216, 0.4054], ["Ge", 0.6203, 0.8741, 0.41], ["Ge", 0.8678, 0.63, 0.4034], ["Ge", 0.9974, 0.2518, 0.361], ["Ge", 0.2521, 0.9983, 0.3584], ["Ge", 0.9979, 0.7499, 0.3584], ["Ge", 0.2463, 0.4953, 0.3613], ["Ge", 0.4941, 0.2454, 0.3576], ["Ge", 0.7476, 0.9953, 0.361], ["Ge", 0.497, 0.7504, 0.3614], ["Ge", 0.7512, 0.4991, 0.358], ["Ge", 0.125, 0.125, 0.3143], ["Ge", 0.375, 0.375, 0.3143], ["Ge", 0.125, 0.625, 0.3143], ["Ge", 0.375, 0.875, 0.3143], ["Ge", 0.625, 0.125, 0.3143], ["Ge", 0.875, 0.375, 0.3143], ["Ge", 0.625, 0.625, 0.3143], ["Ge", 0.875, 0.875, 0.3143], ["Ge", 0.0, 0.0, 0.2694], ["Ge", 0.25, 0.25, 0.2694], ["Ge", 0.0, 0.5, 0.2694], ["Ge", 0.25, 0.75, 0.2694], ["Ge", 0.5, 0.0, 0.2694], ["Ge", 0.75, 0.25, 0.2694], ["Ge", 0.5, 0.5, 0.2694], ["Ge", 0.75, 0.75, 0.2694], ["Ge", 0.125, 0.375, 0.2245], ["Ge", 0.375, 0.125, 0.2245], ["Ge", 0.125, 0.875, 0.2245], ["Ge", 0.375, 0.625, 0.2245], ["Ge", 0.625, 0.375, 0.2245], ["Ge", 0.875, 0.125, 0.2245], ["Ge", 0.625, 0.875, 0.2245], ["Ge", 0.875, 0.625, 0.2245], ["Ge", 0.0, 0.25, 0.1796], ["Ge", 0.25, 0.0, 0.1796], ["Ge", 0.0, 0.75, 0.1796], ["Ge", 0.25, 0.5, 0.1796], ["Ge", 0.5, 0.25, 0.1796], ["Ge", 0.75, 0.0, 0.1796], ["Ge", 0.5, 0.75, 0.1796], ["Ge", 0.75, 0.5, 0.1796], ["Ge", 0.125, 0.125, 0.1347], ["Ge", 0.375, 0.375, 0.1347], ["Ge", 0.125, 0.625, 0.1347], ["Ge", 0.375, 0.875, 0.1347], ["Ge", 0.625, 0.125, 0.1347], ["Ge", 0.875, 0.375, 0.1347], ["Ge", 0.625, 0.625, 0.1347], ["Ge", 0.875, 0.875, 0.1347], ["Ge", 0.0011, 0.9963, 0.088], ["Ge", 0.2528, 0.2519, 0.0912], ["Ge", 0.9917, 0.5041, 0.0901], ["Ge", 0.2506, 0.7544, 0.0894], ["Ge", 0.4968, 0.0072, 0.0882], ["Ge", 0.752, 0.2493, 0.089], ["Ge", 0.5006, 0.4956, 0.0883], ["Ge", 0.7562, 0.748, 0.0891], ["Ge", 0.1212, 0.3764, 0.0513], ["Ge", 0.3716, 0.1363, 0.0416], ["Ge", 0.1345, 0.8808, 0.0411], ["Ge", 0.3733, 0.6269, 0.0453], ["Ge", 0.6278, 0.3683, 0.042], ["Ge", 0.8761, 0.1249, 0.0434], ["Ge", 0.6344, 0.8834, 0.0476], ["Ge", 0.8785, 0.6268, 0.0389], ["Ge", 0.0217, 0.2398, 0.0049], ["Ge", 0.2299, 0.0359, 0.9953], ["Ge", 0.0287, 0.7382, 0.9968], ["Ge", 0.2256, 0.5129, 0.0069], ["Ge", 0.5151, 0.238, 0.9929], ["Ge", 0.7791, 0.9745, 0.999], ["Ge", 0.523, 0.7425, 0.008], ["Ge", 0.7201, 0.523, 0.9983], ["O", 0.7536, 0.9818, 0.9426], ["O", 0.7855, 0.09, 0.8609], ["O", 0.3467, 0.6414, 0.7147], ["Ti", 0.3633, 0.1269, 0.7549], ["Ti", 0.0833, 0.9285, 0.682], ["O", 0.625, 0.1252, 0.471], ["Mg", 0.0152, 0.4221, 0.7387], ["Mg", 0.057, 0.9093, 0.5431], ["O", 0.5227, 0.6294, 0.6396], ["Mg", 0.4238, 0.2107, 0.85], ["O", 0.5077, 0.8197, 0.7827], ["Ti", 0.5042, 0.8024, 0.6174], ["O", 0.1486, 0.3554, 0.662], ["O", 0.6221, 0.4881, 0.7938], ["Mg", 0.3422, 0.8142, 0.7348], ["Ti", 0.7085, 0.1808, 0.5348], ["O", 0.0251, 0.0669, 0.5762], ["O", 0.5006, 0.2108, 0.7456], ["Ti", 0.421, 0.9924, 0.6662], ["O", 0.6386, 0.5957, 0.4636], ["O", 0.1221, 0.1117, 0.4661], ["O", 0.6531, 0.3564, 0.7201], ["O", 0.9263, 0.1573, 0.803], ["Mg", 0.467, 0.983, 0.9411], ["O", 0.0805, 0.8711, 0.629], ["Ti", 0.7934, 0.992, 0.6933], ["O", 0.4992, 0.8195, 0.9586], ["O", 0.9551, 0.3323, 0.9669], ["Ti", 0.1782, 0.6465, 0.6839], ["Ti", 0.768, 0.1267, 0.7959], ["Ti", 0.2835, 0.4281, 0.8369], ["O", 0.9685, 0.0195, 0.9126], ["O", 0.3743, 0.4039, 0.5736], ["O", 0.2847, 0.0104, 0.6412], ["Mg", 0.6203, 0.122, 0.6194], ["Ti", 0.6221, 0.3582, 0.9044], ["O", 0.6641, 0.5054, 0.5729], ["O", 0.0979, 0.6509, 0.4651], ["Ti", 0.3436, 0.8891, 0.5316], ["O", 0.6626, 0.9738, 0.802], ["O", 0.6562, 0.3032, 0.6436], ["O", 0.4066, 0.6045, 0.9277], ["Ti", 0.985, 0.7457, 0.6039], ["O", 0.0474, 0.6372, 0.6479], ["Ti", 0.4219, 0.5459, 0.6733], ["Mg", 0.1044, 0.5692, 0.5333], ["O", 0.084, 0.0944, 0.6579], ["O", 0.9668, 0.2591, 0.8823], ["O", 0.2379, 0.1593, 0.7922], ["O", 0.3624, 0.5777, 0.8142], ["O", 0.2405, 0.5033, 0.5039], ["O", 0.3153, 0.3116, 0.8823], ["O", 0.2271, 0.2238, 0.5995], ["Ti", 0.0883, 0.1173, 0.7787], ["O", 0.2259, 0.9743, 0.5559], ["O", 0.1339, 0.5443, 0.7228], ["O", 0.5666, 0.1132, 0.9634], ["O", 0.2385, 0.5176, 0.8845], ["Ti", 0.6828, 0.1096, 0.9091], ["Ti", 0.874, 0.652, 0.7882], ["O", 0.0303, 0.7698, 0.941], ["Mg", 0.8011, 0.5664, 0.5309], ["Ti", 0.9041, 0.8684, 0.9251], ["Mg", 0.2906, 0.5153, 0.7548], ["O", 0.6644, 0.9023, 0.7053], ["O", 0.9339, 0.8388, 0.8658], ["O", 0.4423, 0.4358, 0.7272], ["Ti", 0.6972, 0.6127, 0.6121], ["O", 0.9429, 0.519, 0.9068], ["Mg", 0.1005, 0.615, 0.9121], ["O", 0.8261, 0.2055, 0.5732], ["O", 0.4339, 0.0617, 0.816], ["O", 0.749, 0.2442, 0.9294], ["O", 0.8952, 0.877, 0.5828], ["O", 0.4278, 0.8291, 0.6697], ["Ti", 0.2958, 0.7191, 0.8369], ["Ti", 0.7558, 0.3934, 0.6775], ["O", 0.4558, 0.9695, 0.5011], ["O", 0.1228, 0.4576, 0.5864], ["O", 0.2788, 0.5495, 0.6455], ["O", 0.9514, 0.5135, 0.5042], ["O", 0.7889, 0.088, 0.7384], ["O", 0.5586, 0.9818, 0.8861], ["Ti", 0.2448, 0.3903, 0.6111], ["O", 0.4448, 0.3884, 0.6495], ["Ti", 0.5163, 0.939, 0.8324], ["Mg", 0.5473, 0.3774, 0.5926], ["O", 0.9145, 0.3901, 0.6817], ["O", 0.113, 0.024, 0.7359], ["Ti", 0.8886, 0.3631, 0.9162], ["O", 0.2691, 0.798, 0.4939], ["Mg", 0.5328, 0.5646, 0.8362], ["O", 0.1786, 0.8039, 0.7028], ["O", 0.2926, 0.2566, 0.4958], ["O", 0.5861, 0.2199, 0.5669], ["Ti", 0.1745, 0.0777, 0.6025], ["Ti", 0.1439, 0.2177, 0.6914], ["Mg", 0.7754, 0.4211, 0.8108], ["O", 0.7508, 0.7365, 0.7661], ["O", 0.2951, 0.2034, 0.7085], ["O", 0.8251, 0.6183, 0.8402], ["O", 0.9265, 0.9057, 0.6943], ["O", 0.739, 0.4773, 0.9444], ["O", 0.6558, 0.7683, 0.5958], ["O", 0.6962, 0.2638, 0.7969], ["O", 0.8981, 0.8756, 0.9889], ["O", 0.0713, 0.7275, 0.5588], ["O", 0.7315, 0.5431, 0.6632], ["Ti", 0.3441, 0.3987, 0.5157], ["Ti", 0.9524, 0.1048, 0.8657], ["O", 0.5047, 0.444, 0.8804], ["O", 0.6136, 0.6327, 0.9845], ["Ti", 0.3624, 0.433, 0.9194], ["O", 0.0675, 0.0086, 0.8294], ["O", 0.7727, 0.7306, 0.5058], ["O", 0.1539, 0.7375, 0.8652], ["O", 0.4257, 0.7929, 0.8648], ["O", 0.7632, 0.2896, 0.4941], ["O", 0.4194, 0.3444, 0.8084], ["Mg", 0.7526, 0.8449, 0.5504], ["O", 0.4831, 0.4305, 0.4892], ["O", 0.7806, 0.0586, 0.6398], ["O", 0.5747, 0.2158, 0.881], ["O", 0.6195, 0.6465, 0.8824], ["O", 0.1219, 0.1428, 0.9801], ["Ti", 0.7882, 0.5977, 0.8969], ["O", 0.8038, 0.7318, 0.9236], ["O", 0.0018, 0.7496, 0.7891], ["O", 0.2791, 0.4168, 0.9677], ["O", 0.1299, 0.6097, 0.9785], ["O", 0.8541, 0.6341, 0.5913], ["O", 0.7407, 0.0197, 0.5484], ["O", 0.0635, 0.2535, 0.7397], ["O", 0.5289, 0.9641, 0.619], ["O", 0.5087, 0.1403, 0.6668], ["O", 0.7539, 0.4125, 0.8727], ["Ti", 0.501, 0.715, 0.912], ["Mg", 0.0189, 0.465, 0.6396], ["Ti", 0.5415, 0.3681, 0.7706], ["O", 0.5003, 0.3465, 0.9513], ["Ti", 0.6487, 0.8547, 0.7606], ["O", 0.2601, 0.805, 0.7945], ["O", 0.8902, 0.4988, 0.7712], ["O", 0.4072, 0.7943, 0.572], ["O", 0.3035, 0.9971, 0.9502], ["Ti", 0.5216, 0.2883, 0.6876], ["O", 0.9674, 0.936, 0.4927], ["Ti", 0.0567, 0.8395, 0.8325], ["O", 0.1822, 0.4277, 0.7965], ["O", 0.3855, 0.9873, 0.7279], ["Ti", 0.8674, 0.0542, 0.5878]]}, "definitions": "The barrier for holes is the channel's valence edge less the insulator's, and that for electrons is the insulator's conduction edge less the channel's. By our own rule, the glass's valence edge passes over one filled level for every 20 anions, which in oxides usually puts it 0.2 to 0.7 eV under the highest, and with nitrogen can put it further. Its conduction edge passes over up to as many empty levels that are spread over fewer than ten atoms.", "run_times": ["r²SCAN and HSE06 on the channel's crystal in our DFT code (8 atoms): 44 s on 16 vCPUs (Intel Xeon).", "melt, quench and vibrations of the glass with PET-MAD, 6 runs (108 atoms): 1,388 to 2,891 s each on 4 vCPUs (AMD EPYC, Intel Xeon).", "r²SCAN relaxation of the glass in our DFT code, 6 runs (108 atoms): 123 to 564 s each on 16 vCPUs (AMD EPYC).", "levels of the glass in our DFT code, once with HSE06 and twice with dielectric-dependent PBE0, 6 runs (108 atoms): 455 to 733 s each on 16 vCPUs (AMD EPYC, Intel Xeon).", "melt and quench of the insulator on the channel with PET-MAD, 10 runs (239 atoms): 618 to 2,309 s each on 16 vCPUs (AMD EPYC, Intel Xeon).", "r²SCAN relaxation of the stack in our DFT code, 10 runs (239 atoms): 233 to 560 s each on 16 vCPUs (AMD EPYC, Intel Xeon)."]}